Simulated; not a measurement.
{"subject": "Diffusion of one Al adatom on Ni(100)", "series": ["Adatoms on Ni(100), in which the adatom changes", "Al adatoms on metals' fcc (100) faces, in which the substrate's metal changes"], "substrate": "The cell has Ni₈₀ and one adatom, in 10.05 × 10.05 Å at 90°, and is 23.0 Å high. It was cut from the fcc crystal (a = 3.554 Å in RPBE), with close-packed rows along x, and its lowest 32 atoms are held. In RPBE the slab's moments of over 0.3 μB are all parallel. The clean slab was relaxed in each semilocal method, also from one random shake, which found nothing lower by over 0.02 eV. No other reconstruction was tried, whatever the real face does.", "method": {"RPBE": "Plane-wave PAW in the DFT code, with a cutoff of 420 eV (the middle of a smooth one), 3 × 3 k-points centred on Γ, Gaussian smearing of 0.15 eV extrapolated to zero, and a dipole correction. Spin is collinear, with a free moment. Each site and saddle is converged to 0.03 eV/Å on DFT's own forces, and each saddle's DFT curvature along its path is negative or nearly zero, unless a doubt says otherwise. Forces had an SCF tolerance of 1e-6 eV an atom, which is looser than the default. Each energy had the default, and the program's search for lower electronic states. In a magnetic slab that search keeps the order of the slab's moments.", "r²SCAN+rVV10": "Converged in the same way at its own lattice constant (-2.5%), with a cutoff of 510 eV. Its points began at RPBE's, and it had no search of its own for other sites or paths.", "search": "The learned potential PET-OMat-S v1.0.0, corrected to this case's 16 RPBE points, proposed the structures. From 5 unlike places it found 1 site and traced 1 path between sites, and 2 exchanges with one surface atom, of which DFT followed the lowest if it came within about 0.6 eV of the hops. Every energy here is DFT's, but which sites a saddle joins, and the stability of each point in other directions, rest on that corrected potential.", "left_out": "The energies have no zero-point or thermal part, and no spin–orbit coupling. The cell is neutral, and the surface has no defects but those named."}, "known_errors": ["Against 87 measured barriers on flat faces, mostly of metals, r²SCAN+rVV10's median error is 26% (0.08 eV), more often too high than too low, which misses our mark of 20%. Between cases that share an adatom or a substrate and differ by over 0.1 eV, it has the right order in 169 of 186 pairs, with a mean error of 47% of the mean difference. The measurements have errors too, and those of different laboratories sometimes differ severalfold. On the 67 that all three have, the median errors are 25% in r²SCAN+rVV10, 26% in PBEsol and 19% in RPBE.", "Against 26 measured adsorption energies of metal atoms, nearly all on metals, r²SCAN+rVV10's median error is 26% (0.53 eV; always guessing the measured median gives 15%), and it binds too strongly in 21. That misses our mark of 10%.", "A harder search from other starts, begun on another potential, was made for 24 random cases of this sort. It changed none of 31 barriers by over 0.03 eV, and 2 more had a value in only one of the searches. Rearranged structures are only met by chance, and it met one over 0.1 eV below the usual search's lowest in 1 of those cases. In one its lowest site was 1.6 eV (20%) higher.", "In 15 random cases on flat metals, two more layers with a finer k-mesh and more vacuum changed barriers by a mean of 0.01 eV (2% of their mean size) and at most 0.03 eV, and adsorption energies by a mean of 0.04 eV (1% or less of their mean size) and at most 0.14 eV. In 1 case the larger cell gave no barrier. In one more the two cells' lowest sites were unlike structures, 2.8 eV apart.", "In 11 random cases on flat metals, a wider cell changed barriers by a mean of 0.01 eV (3% of their mean size) and at most 0.07 eV, and adsorption energies by a mean of 0.04 eV (1% of their mean size) and at most 0.11 eV. In one more the two cells' lowest sites were unlike structures, 1.1 eV apart."], "meanings": "An adsorption energy is from the clean slab and the free atom, and is negative where the atom binds. A barrier for hopping is the highest saddle on the lowest route that was found from the adatom's lowest site to a copy of it, less that site's energy. A structure counts as rearranged, and not as a site, if an atom of the slab has left its place, or if the adatom lies over 2 Å below where it would touch the slab from above (by covalent radii). In an exchange the adatom takes a surface atom's place, and that atom becomes the adatom. Its barrier also counts from the lowest site.", "energies_eV": {"barrier for hopping, in the easiest direction": {"RPBE": 0.618, "r²SCAN+rVV10": 0.68}, "barrier for exchange with a surface atom": {"RPBE": 0.899, "r²SCAN+rVV10": 1.146}, "adsorption energy": {"RPBE": -3.866, "r²SCAN+rVV10": -4.618}}, "rates_per_second": {"about": "At 25, 100, 250 and 400 °C, for crossing one copy of that saddle from the site that its barrier counts from, by transition-state theory with no tunnelling or recrossing. Every method takes RPBE's prefactors, which treat the adatom alone, on a held slab, as a quantum harmonic oscillator. The prefactors haven't been checked against measurements, and an error of 0.1 eV in a barrier changes a rate 49-fold at 25 °C and 5.6-fold at 400 °C.", "hopping, in the easiest direction": {"prefactor": "7.6e12, 7.4e12, 7.3e12, 7.3e12 (from vibrations of 5.9, 5.9 and 7.5 THz at the site, and 4.7 and 7.7 THz across the saddle)", "RPBE": "2.7e2, 3.3e4, 8.2e6, 1.7e8", "r²SCAN+rVV10": "2.4e1, 4.9e3, 2.1e6, 5.9e7"}, "exchange with a surface atom": {"prefactor": "7.6e12, 7.4e12, 7.3e12, 7.3e12 (assumed to be that for hopping in the easiest direction, so these rates may be tenfold off or more)", "RPBE": "4.8e-3, 5.4e0, 1.6e4, 1.4e6", "r²SCAN+rVV10": "3.2e-7, 2.5e-3, 6.7e1, 1.9e4"}}, "routes_in_RPBE": {"barrier for hopping, in the easiest direction": "Routes of this height span the whole plane. On the corrected potential one of them has 1 move, of 2.5 Å, and advances by (0.0, 2.5) Å.", "barrier for exchange with a surface atom": "On the corrected potential the Ni atom that is pushed out ends 3.6 Å from where the adatom was."}, "sites_and_saddles_in_RPBE": {"lowest site": {"place": "a fourfold hollow", "nearest_neighbours_A": "4 Ni at 2.39", "height_over_the_clean_slab's_outermost_atom_A": 1.59, "most_displaced_atom_of_the_slab": "Ni, by 0.05 Å", "adatom's_Bader_charge_e": 1.07, "adatom's_Hirshfeld_moment_muB_along_the_top_layer's": -0.03, "change_in_the_work_function_eV": -0.22, "atoms_around_the_adatom_A": "Al 0.00 0.00 0.00; Ni 1.29 1.29 -1.55; Ni -1.29 1.29 -1.55; Ni 1.29 -1.29 -1.55; Ni -1.29 -1.29 -1.55; Ni 0.00 0.00 -3.28; Ni 2.51 0.00 -3.30; Ni 0.00 2.51 -3.30; Ni -2.51 0.00 -3.30; Ni 0.00 -2.51 -3.30"}, "saddle of the hop": {"energy_over_the_lowest_site_eV": 0.618, "place": "a bridge", "nearest_neighbours_A": "2 Ni at 2.32", "height_over_the_clean_slab's_outermost_atom_A": 1.9, "most_displaced_atom_of_the_slab": "Ni, by 0.04 Å", "adatom's_Bader_charge_e": 0.85, "adatom's_Hirshfeld_moment_muB_along_the_top_layer's": -0.03, "change_in_the_work_function_eV": -0.23, "adatom's_rough_share_of_the_motion_along_the_path": 0.95, "atoms_around_the_adatom_A": "Al 0.00 0.00 0.00; Ni 1.28 0.00 -1.93; Ni -1.28 0.00 -1.93; Ni 1.25 -2.49 -1.88; Ni -1.25 -2.49 -1.88; Ni 1.25 2.49 -1.88; Ni -1.25 2.49 -1.88; Ni 0.00 -1.26 -3.64; Ni 0.00 1.27 -3.64"}, "saddle of the exchange": {"energy_over_the_lowest_site_eV": 0.899, "nearest_neighbours_A": "2 Ni at 2.31, 1 Ni at 2.33, 1 Ni at 2.49, 1 Ni at 2.76", "height_over_the_clean_slab's_outermost_atom_A": 1.08, "most_displaced_atom_of_the_slab": "Ni, by 1.41 Å, with its neighbours 2 Ni at 2.26, 1 Al at 2.33, 1 Ni at 2.59, 1 Ni at 2.61 Å", "adatom's_Bader_charge_e": 1.32, "adatom's_Hirshfeld_moment_muB_along_the_top_layer's": -0.07, "change_in_the_work_function_eV": -0.08, "adatom's_rough_share_of_the_motion_along_the_path": 0.35, "atoms_around_the_adatom_A": "Al 0.00 0.00 0.00; Ni -0.98 1.79 -1.08; Ni 1.79 -0.98 -1.08; Ni -1.64 -1.64 -0.18; Ni 1.60 1.60 -1.04; Ni 0.35 0.35 -2.72; Ni -2.14 0.39 -2.76; Ni 0.39 -2.14 -2.76; Ni -0.79 -3.53 -1.09; Ni -3.53 -0.79 -1.09; Ni -3.43 1.68 -1.11; Ni 1.68 -3.43 -1.11; Ni -2.09 -2.09 -2.71; Ni 0.38 2.87 -2.82; Ni 2.87 0.38 -2.82"}, "end of the exchange": {"nearest_neighbours_A": "1 Ni at 2.39, 2 Ni at 2.51, 1 Ni at 2.53, 2 Ni at 2.56, 2 Ni at 2.58, 1 Ni at 2.62", "height_over_the_clean_slab's_outermost_atom_A": 0.14, "most_displaced_atom_of_the_slab": "Ni, by 2.43 Å, with its neighbours 3 Ni at 2.37, 1 Al at 2.39 Å", "place": "in the place of the atom that it pushed out", "adatom's_Bader_charge_e": 1.6, "adatom's_Hirshfeld_moment_muB_along_the_top_layer's": -0.06, "change_in_the_work_function_eV": -0.25, "atoms_around_the_adatom_A": "Al 0.00 0.00 0.00; Ni -1.34 -1.34 1.46; Ni -0.05 2.51 -0.15; Ni 2.51 -0.05 -0.15; Ni 1.21 1.21 -1.85; Ni 1.20 -1.30 -1.85; Ni -1.30 1.20 -1.85; Ni -0.05 -2.58 -0.10; Ni -2.58 -0.05 -0.10; Ni -1.30 -1.30 -1.86; Ni 2.46 2.46 -0.15; Ni -2.56 2.46 -0.15; Ni 2.46 -2.56 -0.15; Ni -0.05 -0.05 -3.64; Ni -2.58 -2.58 -0.13"}}, "clean_surface": {"work_function_eV": {"RPBE": 4.72, "r²SCAN+rVV10": 5.06}, "top_layer's_d_band_centre_from_the_Fermi_level_eV": {"RPBE": {"Ni": -1.35}}, "largest_Hirshfeld_moment_of_an_atom_muB": {"RPBE": 0.75, "r²SCAN+rVV10": 0.79}}, "free_atom": {"moment_muB": {"RPBE": 1.0, "r²SCAN+rVV10": 1.0}}, "run_times": ["r²SCAN+rVV10 relaxation of a bulk metal in the DFT code (1 atoms): 9 s on 8 vCPUs (AMD EPYC).", "r²SCAN+rVV10 relaxation of a clean slab (80 atoms): 512 s on 16 vCPUs (AMD EPYC).", "RPBE relaxation of a bulk metal in the DFT code (1 atoms): 8 s on 8 vCPUs (AMD EPYC).", "RPBE relaxation of a clean slab, 2 runs (80 atoms): 27 to 224 s each on 16 vCPUs (AMD EPYC).", "search for sites and paths on the learned potential PET-OMat-S v1.0.0 (81 atoms): 71 s on 8 vCPUs (AMD EPYC).", "RPBE single points that steer the search in the DFT code, 3 runs (81 atoms): 15 to 18 s each on one H100.", "search for sites and paths on the learned potential PET-OMat-S v1.0.0, corrected to the DFT points so far, 2 runs (81 atoms): 123 to 129 s each on 8 vCPUs (Intel Xeon).", "RPBE points that settle a minimum, and its search for lower states, in the DFT code, 2 runs (81 atoms): 30 to 31 s each on one H100.", "RPBE points that settle a saddle, and its search for lower states, in the DFT code, 2 runs (81 atoms): 30 to 44 s each on one H100.", "RPBE single point of a clean slab, with the search for lower states, in the DFT code (80 atoms): 217 s on 16 vCPUs (AMD EPYC).", "RPBE states of a free atom in the DFT code (1 atoms): 41 s on 8 vCPUs (AMD EPYC).", "RPBE single points for the adatom's vibrations in the DFT code, 2 runs (81 atoms): 27 to 28 s each on one H100.", "r²SCAN+rVV10 single point of a clean slab, with the search for lower states, in the DFT code (80 atoms): 424 s on 16 vCPUs (AMD EPYC).", "r²SCAN+rVV10 states of a free atom in the DFT code (1 atoms): 249 s on 8 vCPUs (AMD EPYC).", "r²SCAN+rVV10 points that settle a minimum, and its search for lower states, in the DFT code (81 atoms): 59 s on one H100.", "r²SCAN+rVV10 points that settle a saddle, and its search for lower states, in the DFT code, 2 runs (81 atoms): 48 to 66 s each on one H100."]}